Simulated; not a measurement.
{"formula": "C12H8Cl2N2", "space_group": "P2_1/c", "property": "refractive index and optical absorption", "method": {"name": "r²SCAN+rVV10 by independent particles, moved to HSE06's gap, without excitons, local fields, phonons or spin–orbit coupling", "program": "dft", "known_error": "In our tests on three crystals of molecules or rare-gas atoms the refractive index was 6 to 9% too high, partly because their relaxed cells are denser than the measured ones."}, "notes": ["Local fields, which are strong in a molecule or a molecular ion, would lower the index most along its bonds, and can halve the birefringence.", "The onsets rest on HSE06's gap, which is too narrow in such crystals, and leave out excitons, which lower a real edge and so take back much of that error, or reverse it. In our two tests, that gap lay 0.3 and 0.4 eV above the measured edge of absorption.", "Coordinates of k are in the reciprocal axes of the conventional cell.", "The remaining notes are on the crystal's structure and ground state.", "In a crystal of molecules, the gap in r²SCAN+rVV10 was typically 35 to 45% narrower than by G₀W₀ in our tests."], "values": {"refractive_index_at_long_wavelengths": 1.9, "electronic_permittivity": 3.68, "refractive_index_at_589_nm": 2.0, "refractive_index_at_589_nm_by_polarisation": {"along b": 1.64, "at 30° from c": 1.92, "at 14° from a": 2.44}, "birefringence_at_long_wavelengths": 0.616, "birefringence_at_589_nm": 0.809, "abbe_number": 10, "onset_of_direct_absorption_at_1_per_μm_eV": 3.13, "onset_above_band_gap_eV": 0.39, "onset_of_direct_absorption_at_10_per_μm_eV": 3.51, "direct_absorption_at_589_nm_per_μm": 0, "efficiency_of_an_ideal_solar_cell_0.5_μm_thick_by_direct_absorption_percent": 1.9}, "structure": {"cell": {"a": 12.653, "b": 3.739, "c": 11.494, "beta": 105.97}, "sites": [["C", "4e", 0.1176, 0.0143, 0.4456], ["C", "4e", 0.1392, 0.1417, 0.3402], ["C", "4e", 0.2018, 0.6349, 0.0387], ["C", "4e", 0.2451, 0.1211, 0.328], ["C", "4e", 0.3059, 0.6544, 0.0231], ["C", "4e", 0.3292, 0.5303, 0.9186], ["H", "4e", 0.0731, 0.2593, 0.2698], ["H", "4e", 0.1837, 0.7341, 0.1195], ["H", "4e", 0.2633, 0.2235, 0.2474], ["H", "4e", 0.4116, 0.5516, 0.9088], ["N", "4e", 0.0081, 0.0459, 0.4505], ["Cl", "4e", 0.4124, 0.6627, 0.6373]], "relaxed_in": "r²SCAN+rVV10", "starting_structure": "a measured one from the Crystallography Open Database"}, "ground_state": {"method": "r²SCAN+rVV10", "program": "dft", "energy_above_hull_meV_per_atom": 391, "magnetic_order": "none"}, "notes_on_the_results": {"notes": ["Every transition is moved up by 1.10 eV, which makes the least direct gap 3.13 eV, as in HSE06. The band gap in HSE06 is 2.75 eV, and without phonons nothing is absorbed between the two.", "The transition across r²SCAN+rVV10's least direct gap, at the zone-boundary point k = (0.5, 0.5, 0), is weak: its Kane energy 2|p|²/m is 0.04 eV, as a mean over polarisations. Several states lie at each end, and the Kane energy is summed over those at one end. The first transition at that point whose mean Kane energy is 1 eV or more lies 0.64 eV higher.", "Some polarisation reaches 1 per μm at 3.13 eV, and at 3.70 eV all of them do, a spread of 0.57 eV. The first polarisation lies at 27° from c and the last along b, 90° apart. In between, the strongest absorption falls back to 1.5 per μm, at 3.32 eV.", "Up to 10 eV, the mean ε₂, smoothed by 0.1 eV, has peaks of 10 at 3.7 eV, 2.3 at 4.2 eV, 6.4 at 6.3 eV and 2.3 at 7.1 eV.", "The mean indices, the absorption, its onsets and the efficiency are from n and k averaged over the three principal polarisations, whose permittivities are the eigenvalues of the complex tensor. The electronic permittivity is the mean of those eigenvalues in the static limit, and so needn't be the mean index squared.", "Sunlight (AM1.5G) offers 3.5 mA/cm² above the band gap of 2.75 eV, of which a film 500 nm thick on a mirror, with no reflection at its front, absorbs 0.9 by direct transitions. With only the radiative loss of a perfect absorber with that gap, a film's efficiency would be 1.9%. With so indirect a gap a real film also absorbs with a phonon's help, as silicon does, and could be far more efficient.", "At photon energies where a polarisation has a negative ε₁ and an ε₂ under 0.05, it reflects light and hardly absorbs it, so its k counts as zero in the absorption, the onsets and the efficiency."]}, "run_times": {"this_property": ["HSE06 single point with band energies (48 atoms, 18 k-points, bands at 8 k-points): 33 s on 16 vCPUs (AMD EPYC).", "r²SCAN+rVV10 single point with independent-particle optics (48 atoms, 32 k-points, 203 bands, k·p interpolation between the k-points): 36 s on 16 vCPUs (AMD EPYC).", "r²SCAN+rVV10 single point with independent-particle optics (48 atoms, 32 k-points, 1 k-point for the optics, 64 empty bands): 18 s on 16 vCPUs (AMD EPYC).", "Together these used 23 vCPU-minutes."]}}